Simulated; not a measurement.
{"material": "amorphous Ge₀.₇Zr₀.₃O₂ on GaN", "family": "amorphous insulators on GaN and silicon carbide", "design": {"channel": "GaN", "host": "Ge", "guest": "Zr", "share": 0.3, "nitrogen": 0}, "what": "one periodic stack of amorphous Ge₀.₇Zr₀.₃O₂ and GaN(0001), with two interfaces", "formula": "Ga120Zr12Ge28H18N120O89", "method": "Quenched from the melt with the learned potential PET-MAD, and partly relaxed in r²SCAN with the channel's inner planes held. The barriers use this stack's line-up, HSE06 edges for the channel, and dielectric-dependent PBE0 edges for the vibrating glass. The channel is two mirrored halves, whose backs are capped with hydrogen and face each other across a gap.", "check_against_measurements": {"summary": "Barriers for holes were compared with 18 photoemission values from three groups, mostly of simple oxides on GaN. A change of insulator within one group's values was 0.63 eV off, against 1.03 eV for predicting no change, but among the metal oxides alone it was hardly better than predicting no change. Barriers for electrons failed the same check (1.6 eV off, no better than no change), and oxynitrides, the interface's own dipole and the other properties are unchecked.", "properties": {"barrier for holes": {"bar": "missed, with an error in a change of 0.63 eV, where 0.5 was allowed and predicting no change gives 1.03", "least_change_taken_as_resolved": "0.65 eV"}}, "failed": {"barrier for electrons": "an error in a change of 1.63 eV, against a bar of 0.50 and 1.60 for predicting no change"}}, "known_limit": "Against 12 measured cases on GaN and SiC, ten of this method's conduction edges were within about 0.8 eV, as often high as low. MgO's was about 3 eV too low, and that of an oxide of Al and Ti 1.5 eV too high. So a change in the barrier for electrons between insulators was no better than predicting none.", "caveats": ["By our own rule, a cell is partly crystallised if its cations' strongest Bragg peak is over half a perfect crystal's. Glassy ones have 0.15 to 0.4 of it, and some lie between.", "The hybrid's gaps of these glasses can miss those of real films by about 2 eV either way. Silica's is 9.9 eV against a measured 8.9 (Afanas'ev and Stesmans, 2000), and MgO's barriers on GaN are 2.3 eV for holes and 0.1 for electrons, against a measured 1.2 and 2.8 (Supardan and colleagues, 2019)."], "quench_ps": 13.8, "partly_crystallised": false, "strongest_bragg_peak_of_the_cations": 0.163, "barriers_ev": {"electrons": 1.05, "holes": 2.136}, "r2scan_gap_at_one_k_point_ev": 2.135, "largest_force_left_ev_angstrom": 0.093, "structure_from_learned_potential": {"lattice_angstrom": [[9.567, 5.524, 0.0], [-9.567, 5.524, 0.0], [0.0, 0.0, 48.282]], "sites_fractional": [["Ga", 0.0015, 0.4996, 0.5795], ["Ga", 0.1712, 0.8344, 0.5815], ["Ga", 0.0037, 0.0026, 0.5796], ["Ga", 0.1674, 0.3348, 0.5797], ["Ga", 0.3342, 0.6617, 0.5849], ["Ga", 0.3323, 0.167, 0.5809], ["Ga", 0.5031, 0.4986, 0.5828], ["Ga", 0.6715, 0.8357, 0.583], ["Ga", 0.5085, 0.0077, 0.585], ["Ga", 0.6679, 0.3321, 0.5791], ["Ga", 0.8348, 0.6675, 0.5788], ["Ga", 0.837, 0.1707, 0.5807], ["N", 0.1732, 0.6678, 0.5682], ["N", 0.338, 0.0019, 0.5695], ["N", 0.1683, 0.167, 0.567], ["N", 0.3382, 0.5004, 0.5686], ["N", 0.5015, 0.834, 0.5713], ["N", 0.4997, 0.3322, 0.5675], ["N", 0.6666, 0.6668, 0.5683], ["N", 0.8357, 0.0016, 0.5679], ["N", 0.669, 0.1669, 0.5669], ["N", 0.8325, 0.5004, 0.5668], ["N", 0.0038, 0.8351, 0.5671], ["N", 0.0027, 0.3356, 0.5666], ["Ga", 0.1686, 0.6671, 0.5279], ["Ga", 0.3348, 0.0003, 0.5284], ["Ga", 0.1671, 0.1667, 0.5269], ["Ga", 0.3346, 0.501, 0.5281], ["Ga", 0.4998, 0.8335, 0.5294], ["Ga", 0.4997, 0.3335, 0.5274], ["Ga", 0.6658, 0.6666, 0.5278], ["Ga", 0.8331, 1.0, 0.5276], ["Ga", 0.6663, 0.1658, 0.5273], ["Ga", 0.8331, 0.4998, 0.5268], ["Ga", 0.0011, 0.8338, 0.527], ["Ga", 0.9999, 0.3333, 0.5269], ["N", 0.0, 0.5, 0.5141], ["N", 0.1667, 0.8333, 0.5141], ["N", 0.0, 0.0, 0.5141], ["N", 0.1667, 0.3333, 0.5141], ["N", 0.3333, 0.6667, 0.5141], ["N", 0.3333, 0.1667, 0.5141], ["N", 0.5, 0.5, 0.5141], ["N", 0.6667, 0.8333, 0.5141], ["N", 0.5, 0.0, 0.5141], ["N", 0.6667, 0.3333, 0.5141], ["N", 0.8333, 0.6667, 0.5141], ["N", 0.8333, 0.1667, 0.5141], ["Ga", 0.0, 0.5, 0.4735], ["Ga", 0.1667, 0.8333, 0.4735], ["Ga", 0.0, 0.0, 0.4735], ["Ga", 0.1667, 0.3333, 0.4735], ["Ga", 0.3333, 0.6667, 0.4735], ["Ga", 0.3333, 0.1667, 0.4735], ["Ga", 0.5, 0.5, 0.4735], ["Ga", 0.6667, 0.8333, 0.4735], ["Ga", 0.5, 0.0, 0.4735], ["Ga", 0.6667, 0.3333, 0.4735], ["Ga", 0.8333, 0.6667, 0.4735], ["Ga", 0.8333, 0.1667, 0.4735], ["N", 0.1667, 0.6667, 0.4603], ["N", 0.3333, 1.0, 0.4603], ["N", 0.1667, 0.1667, 0.4603], ["N", 0.3333, 0.5, 0.4603], ["N", 0.5, 0.8333, 0.4603], ["N", 0.5, 0.3333, 0.4603], ["N", 0.6667, 0.6667, 0.4603], ["N", 0.8333, 1.0, 0.4603], ["N", 0.6667, 0.1667, 0.4603], ["N", 0.8333, 0.5, 0.4603], ["N", 0.0, 0.8333, 0.4603], ["N", 1.0, 0.3333, 0.4603], ["Ga", 0.1667, 0.6667, 0.4197], ["Ga", 0.3333, 1.0, 0.4197], ["Ga", 0.1667, 0.1667, 0.4197], ["Ga", 0.3333, 0.5, 0.4197], ["Ga", 0.5, 0.8333, 0.4197], ["Ga", 0.5, 0.3333, 0.4197], ["Ga", 0.6667, 0.6667, 0.4197], ["Ga", 0.8333, 1.0, 0.4197], ["Ga", 0.6667, 0.1667, 0.4197], ["Ga", 0.8333, 0.5, 0.4197], ["Ga", 0.0, 0.8333, 0.4197], ["Ga", 1.0, 0.3333, 0.4197], ["N", 0.0, 0.5, 0.4065], ["N", 0.1667, 0.8333, 0.4065], ["N", 0.0, 0.0, 0.4065], ["N", 0.1667, 0.3333, 0.4065], ["N", 0.3333, 0.6667, 0.4065], ["N", 0.3333, 0.1667, 0.4065], ["N", 0.5, 0.5, 0.4065], ["N", 0.6667, 0.8333, 0.4065], ["N", 0.5, 0.0, 0.4065], ["N", 0.6667, 0.3333, 0.4065], ["N", 0.8333, 0.6667, 0.4065], ["N", 0.8333, 0.1667, 0.4065], ["Ga", 0.0, 0.5, 0.366], ["Ga", 0.1667, 0.8333, 0.366], ["Ga", 0.0, 0.0, 0.366], ["Ga", 0.1667, 0.3333, 0.366], ["Ga", 0.3333, 0.6667, 0.366], ["Ga", 0.3333, 0.1667, 0.366], ["Ga", 0.5, 0.5, 0.366], ["Ga", 0.6667, 0.8333, 0.366], ["Ga", 0.5, 0.0, 0.366], ["Ga", 0.6667, 0.3333, 0.366], ["Ga", 0.8333, 0.6667, 0.366], ["Ga", 0.8333, 0.1667, 0.366], ["N", 0.1667, 0.6667, 0.3527], ["N", 0.3333, 1.0, 0.3527], ["N", 0.1667, 0.1667, 0.3527], ["N", 0.3333, 0.5, 0.3527], ["N", 0.5, 0.8333, 0.3527], ["N", 0.5, 0.3333, 0.3527], ["N", 0.6667, 0.6667, 0.3527], ["N", 0.8333, 1.0, 0.3527], ["N", 0.6667, 0.1667, 0.3527], ["N", 0.8333, 0.5, 0.3527], ["N", 0.0, 0.8333, 0.3527], ["N", 1.0, 0.3333, 0.3527], ["H", 0.3333, 1.0, 0.3316], ["H", 0.1667, 0.1667, 0.3316], ["H", 0.3333, 0.5, 0.3316], ["H", 0.5, 0.8333, 0.3316], ["H", 0.6667, 0.6667, 0.3316], ["H", 0.6667, 0.1667, 0.3316], ["H", 0.8333, 0.5, 0.3316], ["H", 0.0, 0.8333, 0.3316], ["H", 1.0, 0.3333, 0.3316], ["Ga", 0.9984, 0.4985, 0.9999], ["Ga", 0.1674, 0.834, 0.9996], ["Ga", 0.0009, 0.0018, 1.0], ["Ga", 0.1669, 0.3324, 0.0021], ["Ga", 0.3336, 0.6655, 0.0026], ["Ga", 0.3344, 0.1678, 0.9994], ["Ga", 0.5013, 0.5016, 0.9995], ["Ga", 0.6666, 0.8325, 0.9992], ["Ga", 0.499, 0.0002, 0.0033], ["Ga", 0.6649, 0.3301, 0.9985], ["Ga", 0.8313, 0.6647, 0.9989], ["Ga", 0.8315, 0.1634, 0.0005], ["N", 0.1662, 0.6667, 0.0137], ["N", 0.3308, 0.001, 0.0135], ["N", 0.1689, 0.167, 0.0139], ["N", 0.3333, 0.4993, 0.0142], ["N", 0.4991, 0.8312, 0.0141], ["N", 0.4996, 0.3343, 0.0126], ["N", 0.6661, 0.6672, 0.013], ["N", 0.8334, 0.9972, 0.0137], ["N", 0.6672, 0.1678, 0.0145], ["N", 0.831, 0.4971, 0.0125], ["N", 0.9995, 0.8322, 0.0122], ["N", 0.9993, 0.3319, 0.013], ["Ga", 0.1664, 0.6668, 0.0539], ["Ga", 0.3325, 0.0003, 0.0539], ["Ga", 0.1672, 0.1663, 0.054], ["Ga", 0.334, 0.4998, 0.0542], ["Ga", 0.5007, 0.833, 0.0542], ["Ga", 0.5002, 0.3335, 0.0531], ["Ga", 0.6667, 0.6671, 0.0533], ["Ga", 0.8332, 0.9994, 0.0536], ["Ga", 0.6675, 0.1679, 0.0541], ["Ga", 0.8325, 0.4993, 0.0531], ["Ga", 0.9996, 0.8329, 0.0531], ["Ga", 0.9995, 0.3331, 0.0537], ["N", 0.0, 0.5, 0.067], ["N", 0.1667, 0.8333, 0.067], ["N", 0.0, 0.0, 0.067], ["N", 0.1667, 0.3333, 0.067], ["N", 0.3333, 0.6667, 0.067], ["N", 0.3333, 0.1667, 0.067], ["N", 0.5, 0.5, 0.067], ["N", 0.6667, 0.8333, 0.067], ["N", 0.5, 0.0, 0.067], ["N", 0.6667, 0.3333, 0.067], ["N", 0.8333, 0.6667, 0.067], ["N", 0.8333, 0.1667, 0.067], ["Ga", 0.0, 0.5, 0.1076], ["Ga", 0.1667, 0.8333, 0.1076], ["Ga", 0.0, 0.0, 0.1076], ["Ga", 0.1667, 0.3333, 0.1076], ["Ga", 0.3333, 0.6667, 0.1076], ["Ga", 0.3333, 0.1667, 0.1076], ["Ga", 0.5, 0.5, 0.1076], ["Ga", 0.6667, 0.8333, 0.1076], ["Ga", 0.5, 0.0, 0.1076], ["Ga", 0.6667, 0.3333, 0.1076], ["Ga", 0.8333, 0.6667, 0.1076], ["Ga", 0.8333, 0.1667, 0.1076], ["N", 0.1667, 0.6667, 0.1208], ["N", 0.3333, 1.0, 0.1208], ["N", 0.1667, 0.1667, 0.1208], ["N", 0.3333, 0.5, 0.1208], ["N", 0.5, 0.8333, 0.1208], ["N", 0.5, 0.3333, 0.1208], ["N", 0.6667, 0.6667, 0.1208], ["N", 0.8333, 1.0, 0.1208], ["N", 0.6667, 0.1667, 0.1208], ["N", 0.8333, 0.5, 0.1208], ["N", 0.0, 0.8333, 0.1208], ["N", 1.0, 0.3333, 0.1208], ["Ga", 0.1667, 0.6667, 0.1614], ["Ga", 0.3333, 1.0, 0.1614], ["Ga", 0.1667, 0.1667, 0.1614], ["Ga", 0.3333, 0.5, 0.1614], ["Ga", 0.5, 0.8333, 0.1614], ["Ga", 0.5, 0.3333, 0.1614], ["Ga", 0.6667, 0.6667, 0.1614], ["Ga", 0.8333, 1.0, 0.1614], ["Ga", 0.6667, 0.1667, 0.1614], ["Ga", 0.8333, 0.5, 0.1614], ["Ga", 0.0, 0.8333, 0.1614], ["Ga", 1.0, 0.3333, 0.1614], ["N", 0.0, 0.5, 0.1746], ["N", 0.1667, 0.8333, 0.1746], ["N", 0.0, 0.0, 0.1746], ["N", 0.1667, 0.3333, 0.1746], ["N", 0.3333, 0.6667, 0.1746], ["N", 0.3333, 0.1667, 0.1746], ["N", 0.5, 0.5, 0.1746], ["N", 0.6667, 0.8333, 0.1746], ["N", 0.5, 0.0, 0.1746], ["N", 0.6667, 0.3333, 0.1746], ["N", 0.8333, 0.6667, 0.1746], ["N", 0.8333, 0.1667, 0.1746], ["Ga", 0.0, 0.5, 0.2152], ["Ga", 0.1667, 0.8333, 0.2152], ["Ga", 0.0, 0.0, 0.2152], ["Ga", 0.1667, 0.3333, 0.2152], ["Ga", 0.3333, 0.6667, 0.2152], ["Ga", 0.3333, 0.1667, 0.2152], ["Ga", 0.5, 0.5, 0.2152], ["Ga", 0.6667, 0.8333, 0.2152], ["Ga", 0.5, 0.0, 0.2152], ["Ga", 0.6667, 0.3333, 0.2152], ["Ga", 0.8333, 0.6667, 0.2152], ["Ga", 0.8333, 0.1667, 0.2152], ["N", 0.1667, 0.6667, 0.2284], ["N", 0.3333, 1.0, 0.2284], ["N", 0.1667, 0.1667, 0.2284], ["N", 0.3333, 0.5, 0.2284], ["N", 0.5, 0.8333, 0.2284], ["N", 0.5, 0.3333, 0.2284], ["N", 0.6667, 0.6667, 0.2284], ["N", 0.8333, 1.0, 0.2284], ["N", 0.6667, 0.1667, 0.2284], ["N", 0.8333, 0.5, 0.2284], ["N", 0.0, 0.8333, 0.2284], ["N", 1.0, 0.3333, 0.2284], ["H", 0.3333, 1.0, 0.2496], ["H", 0.1667, 0.1667, 0.2496], ["H", 0.3333, 0.5, 0.2496], ["H", 0.5, 0.8333, 0.2496], ["H", 0.6667, 0.6667, 0.2496], ["H", 0.6667, 0.1667, 0.2496], ["H", 0.8333, 0.5, 0.2496], ["H", 0.0, 0.8333, 0.2496], ["H", 1.0, 0.3333, 0.2496], ["Ge", 0.2376, 0.1217, 0.8201], ["O", 0.265, 0.7391, 0.7152], ["O", 0.0105, 0.0002, 0.6192], ["Ge", 0.1698, 0.1662, 0.947], ["O", 0.324, 0.2857, 0.8051], ["O", 0.8141, 0.2357, 0.7528], ["O", 0.0611, 0.5936, 0.7566], ["O", 0.988, 0.6305, 0.6653], ["O", 0.0102, 0.6397, 0.8281], ["Zr", 0.9078, 0.6087, 0.7822], ["O", 0.5048, 0.9993, 0.9654], ["O", 0.9802, 0.5113, 0.7086], ["Zr", 0.2532, 0.4044, 0.7895], ["Ge", 0.4855, 0.0782, 0.817], ["Zr", 0.0214, 0.9382, 0.6961], ["Ge", 0.381, 0.1395, 0.6891], ["O", 0.0175, 0.5124, 0.9621], ["O", 0.644, 0.3116, 0.6177], ["O", 0.8383, 0.7181, 0.8624], ["Ge", 0.4105, 0.6597, 0.8376], ["Ge", 0.7681, 0.2492, 0.7855], ["O", 0.8118, 0.1466, 0.9633], ["Zr", 0.15, 0.1916, 0.6443], ["O", 0.7511, 0.5627, 0.8109], ["O", 0.3013, 0.487, 0.9123], ["O", 0.4311, 0.3486, 0.8834], ["O", 0.0661, 0.0694, 0.8107], ["O", 0.7994, 0.4277, 0.8577], ["O", 0.5371, 0.0453, 0.6221], ["O", 0.185, 0.8181, 0.9615], ["O", 0.0055, 0.068, 0.724], ["O", 0.7197, 0.0464, 0.8627], ["O", 0.5024, 0.8045, 0.7431], ["Ge", 0.8709, 0.1474, 0.8838], ["O", 0.6924, 0.6933, 0.9105], ["O", 0.3084, 0.3955, 0.6651], ["O", 0.794, 0.905, 0.825], ["O", 0.0226, 0.2522, 0.8628], ["O", 0.8667, 0.6966, 0.6181], ["Ge", 0.6993, 0.1797, 0.6367], ["O", 0.9175, 0.2752, 0.6994], ["O", 0.1962, 0.7061, 0.9151], ["O", 0.7299, 0.9908, 0.7124], ["O", 0.6504, 0.847, 0.9616], ["O", 0.5481, 0.957, 0.8149], ["O", 0.4084, 0.6764, 0.6793], ["O", 0.8295, 0.9855, 0.7726], ["Ge", 0.1525, 0.6914, 0.8529], ["O", 0.1662, 0.1937, 0.9124], ["Zr", 0.251, 0.3462, 0.881], ["Ge", 0.7157, 0.0103, 0.8277], ["O", 0.192, 0.4197, 0.7164], ["Ge", 0.9134, 0.9316, 0.797], ["O", 0.1456, 0.3083, 0.6169], ["O", 0.5941, 0.2656, 0.9001], ["O", 0.9741, 0.0994, 0.6695], ["O", 0.9836, 0.5149, 0.6162], ["O", 0.8265, 0.1803, 0.814], ["Zr", 0.3654, 0.4239, 0.7086], ["O", 0.6253, 0.2941, 0.9617], ["O", 0.3285, 0.1936, 0.62], ["O", 0.525, 0.4807, 0.6206], ["Zr", 0.0155, 0.3704, 0.7356], ["Zr", 0.4551, 0.8458, 0.7037], ["O", 0.4851, 0.5144, 0.9617], ["O", 0.8634, 0.0001, 0.8981], ["Ge", 0.093, 0.6776, 0.7234], ["O", 0.0836, 0.5266, 0.8674], ["O", 0.1141, 0.4661, 0.6619], ["O", 0.025, 0.033, 0.9627], ["Ge", 0.859, 0.8461, 0.6327], ["Zr", 0.1672, 0.8682, 0.909], ["Ge", 0.6631, 0.0015, 0.9502], ["Ge", 0.7719, 0.3783, 0.8937], ["O", 0.3788, 0.5029, 0.7551], ["O", 0.9548, 0.8093, 0.786], ["O", 0.9795, 0.8148, 0.9197], ["O", 0.8393, 0.1937, 0.6176], ["O", 0.0693, 0.8182, 0.7186], ["O", 0.1978, 0.3328, 0.9628], ["O", 0.5715, 0.5607, 0.7136], ["Ge", 0.491, 0.6769, 0.7655], ["O", 0.8611, 0.2865, 0.8996], ["O", 0.7965, 0.6419, 0.9624], ["O", 0.824, 0.8108, 0.7244], ["O", 0.2516, 0.1417, 0.8566], ["O", 0.0908, 0.3073, 0.767], ["O", 0.5934, 0.2007, 0.7921], ["Ge", 0.817, 0.666, 0.9275], ["O", 0.6156, 0.0477, 0.9197], ["O", 0.8791, 0.4166, 0.799], ["O", 0.3611, 0.2433, 0.7145], ["O", 0.3363, 0.6292, 0.6224], ["Ge", 0.7046, 0.6419, 0.7369], ["O", 0.3087, 0.0161, 0.8093], ["Ge", 0.8344, 0.59, 0.8418], ["O", 0.5015, 0.2711, 0.6665], ["Ge", 0.0112, 0.6694, 0.6304], ["O", 0.3058, 0.6303, 0.9625], ["O", 0.32, 0.1555, 0.9597], ["O", 0.7923, 0.3334, 0.6602], ["Ge", 0.1632, 0.6565, 0.9493], ["O", 0.566, 0.7536, 0.8558], ["O", 0.8845, 0.8253, 0.667], ["Ge", 0.2932, 0.5499, 0.6544], ["Zr", 0.9818, 0.3904, 0.8362], ["O", 0.7916, 0.5582, 0.7485], ["O", 0.2064, 0.0646, 0.6747], ["O", 0.1414, 0.4589, 0.8142], ["Ge", 0.8368, 0.9692, 0.7369], ["O", 0.1531, 0.8294, 0.8696], ["O", 0.1576, 0.8207, 0.6195], ["O", 0.6838, 0.0593, 0.6648], ["O", 0.8373, 0.5292, 0.913], ["Ge", 0.5005, 0.3212, 0.6322], ["Ge", 0.9572, 0.4543, 0.6722], ["Ge", 0.3372, 0.4966, 0.9468], ["O", 0.4203, 0.6371, 0.8004], ["Ge", 0.42, 0.1894, 0.8757], ["O", 0.3195, 0.7522, 0.84], ["Ge", 0.8325, 0.1119, 0.6845], ["Zr", 0.5114, 0.1474, 0.9363], ["O", 0.3294, 0.492, 0.8509], ["Zr", 0.7397, 0.813, 0.8777], ["O", 0.346, 0.066, 0.9047], ["O", 0.7086, 0.8345, 0.6204], ["O", 0.6557, 0.6932, 0.768], ["O", 0.5115, 0.1507, 0.8504], ["O", 0.429, 0.0164, 0.6979]]}, "structure_after_r2scan": {"lattice_angstrom": [[9.567, 5.524, 0.0], [-9.567, 5.524, 0.0], [0.0, 0.0, 48.282]], "sites_fractional": [["Ga", 0.0, 0.4998, 0.5793], ["Ga", 0.1703, 0.8343, 0.5812], ["Ga", 0.0022, 0.0021, 0.5797], ["Ga", 0.1659, 0.3345, 0.5796], ["Ga", 0.3324, 0.6612, 0.5847], ["Ga", 0.3305, 0.1667, 0.5808], ["Ga", 0.5019, 0.4984, 0.5826], ["Ga", 0.6699, 0.8356, 0.5827], ["Ga", 0.5066, 0.007, 0.5845], ["Ga", 0.6659, 0.3316, 0.579], ["Ga", 0.8337, 0.6674, 0.5787], ["Ga", 0.8352, 0.1705, 0.5806], ["N", 0.172, 0.6677, 0.5681], ["N", 0.3367, 0.002, 0.5693], ["N", 0.1666, 0.1667, 0.5671], ["N", 0.3368, 0.5001, 0.5686], ["N", 0.4998, 0.8332, 0.5711], ["N", 0.498, 0.3319, 0.5674], ["N", 0.6656, 0.6667, 0.5683], ["N", 0.8348, 0.0018, 0.5679], ["N", 0.6677, 0.167, 0.5667], ["N", 0.8309, 0.5002, 0.5668], ["N", 0.0027, 0.8351, 0.5671], ["N", 0.0013, 0.3356, 0.5667], ["Ga", 0.1685, 0.6671, 0.5278], ["Ga", 0.3346, 0.0005, 0.5282], ["Ga", 0.1668, 0.1666, 0.5269], ["Ga", 0.3344, 0.5009, 0.528], ["Ga", 0.4995, 0.8334, 0.5292], ["Ga", 0.4995, 0.3335, 0.5273], ["Ga", 0.6657, 0.6666, 0.5277], ["Ga", 0.8331, 0.0002, 0.5276], ["Ga", 0.6663, 0.166, 0.5272], ["Ga", 0.8328, 0.4998, 0.5267], ["Ga", 0.001, 0.8339, 0.527], ["Ga", 0.9998, 0.3333, 0.5269], ["N", 0.0, 0.5, 0.5141], ["N", 0.1667, 0.8333, 0.5141], ["N", 0.0, 0.0, 0.5141], ["N", 0.1667, 0.3333, 0.5141], ["N", 0.3333, 0.6667, 0.5141], ["N", 0.3333, 0.1667, 0.5141], ["N", 0.5, 0.5, 0.5141], ["N", 0.6667, 0.8333, 0.5141], ["N", 0.5, 0.0, 0.5141], ["N", 0.6667, 0.3333, 0.5141], ["N", 0.8333, 0.6667, 0.5141], ["N", 0.8333, 0.1667, 0.5141], ["Ga", 0.0, 0.5, 0.4735], ["Ga", 0.1667, 0.8333, 0.4735], ["Ga", 0.0, 0.0, 0.4735], ["Ga", 0.1667, 0.3333, 0.4735], ["Ga", 0.3333, 0.6667, 0.4735], ["Ga", 0.3333, 0.1667, 0.4735], ["Ga", 0.5, 0.5, 0.4735], ["Ga", 0.6667, 0.8333, 0.4735], ["Ga", 0.5, 0.0, 0.4735], ["Ga", 0.6667, 0.3333, 0.4735], ["Ga", 0.8333, 0.6667, 0.4735], ["Ga", 0.8333, 0.1667, 0.4735], ["N", 0.1667, 0.6667, 0.4603], ["N", 0.3333, 1.0, 0.4603], ["N", 0.1667, 0.1667, 0.4603], ["N", 0.3333, 0.5, 0.4603], ["N", 0.5, 0.8333, 0.4603], ["N", 0.5, 0.3333, 0.4603], ["N", 0.6667, 0.6667, 0.4603], ["N", 0.8333, 1.0, 0.4603], ["N", 0.6667, 0.1667, 0.4603], ["N", 0.8333, 0.5, 0.4603], ["N", 0.0, 0.8333, 0.4603], ["N", 1.0, 0.3333, 0.4603], ["Ga", 0.1667, 0.6667, 0.4197], ["Ga", 0.3333, 1.0, 0.4197], ["Ga", 0.1667, 0.1667, 0.4197], ["Ga", 0.3333, 0.5, 0.4197], ["Ga", 0.5, 0.8333, 0.4197], ["Ga", 0.5, 0.3333, 0.4197], ["Ga", 0.6667, 0.6667, 0.4197], ["Ga", 0.8333, 1.0, 0.4197], ["Ga", 0.6667, 0.1667, 0.4197], ["Ga", 0.8333, 0.5, 0.4197], ["Ga", 0.0, 0.8333, 0.4197], ["Ga", 1.0, 0.3333, 0.4197], ["N", 0.0, 0.5, 0.4065], ["N", 0.1667, 0.8333, 0.4065], ["N", 0.0, 0.0, 0.4065], ["N", 0.1667, 0.3333, 0.4065], ["N", 0.3333, 0.6667, 0.4065], ["N", 0.3333, 0.1667, 0.4065], ["N", 0.5, 0.5, 0.4065], ["N", 0.6667, 0.8333, 0.4065], ["N", 0.5, 0.0, 0.4065], ["N", 0.6667, 0.3333, 0.4065], ["N", 0.8333, 0.6667, 0.4065], ["N", 0.8333, 0.1667, 0.4065], ["Ga", 0.0, 0.5, 0.366], ["Ga", 0.1667, 0.8333, 0.366], ["Ga", 0.0, 0.0, 0.366], ["Ga", 0.1667, 0.3333, 0.366], ["Ga", 0.3333, 0.6667, 0.366], ["Ga", 0.3333, 0.1667, 0.366], ["Ga", 0.5, 0.5, 0.366], ["Ga", 0.6667, 0.8333, 0.366], ["Ga", 0.5, 0.0, 0.366], ["Ga", 0.6667, 0.3333, 0.366], ["Ga", 0.8333, 0.6667, 0.366], ["Ga", 0.8333, 0.1667, 0.366], ["N", 0.1667, 0.6667, 0.3527], ["N", 0.3333, 1.0, 0.3527], ["N", 0.1667, 0.1667, 0.3527], ["N", 0.3333, 0.5, 0.3527], ["N", 0.5, 0.8333, 0.3527], ["N", 0.5, 0.3333, 0.3527], ["N", 0.6667, 0.6667, 0.3527], ["N", 0.8333, 1.0, 0.3527], ["N", 0.6667, 0.1667, 0.3527], ["N", 0.8333, 0.5, 0.3527], ["N", 0.0, 0.8333, 0.3527], ["N", 1.0, 0.3333, 0.3527], ["H", 0.3333, 1.0, 0.3316], ["H", 0.1667, 0.1667, 0.3316], ["H", 0.3333, 0.5, 0.3316], ["H", 0.5, 0.8333, 0.3316], ["H", 0.6667, 0.6667, 0.3316], ["H", 0.6667, 0.1667, 0.3316], ["H", 0.8333, 0.5, 0.3316], ["H", 0.0, 0.8333, 0.3316], ["H", 1.0, 0.3333, 0.3316], ["Ga", 0.998, 0.4986, 0.9997], ["Ga", 0.167, 0.8345, 0.9995], ["Ga", 0.0, 0.0014, 0.9999], ["Ga", 0.1667, 0.3325, 0.0022], ["Ga", 0.3334, 0.666, 0.0024], ["Ga", 0.3341, 0.168, 0.9994], ["Ga", 0.5013, 0.5019, 0.9992], ["Ga", 0.6666, 0.8329, 0.9991], ["Ga", 0.499, 0.0003, 0.0032], ["Ga", 0.6644, 0.3302, 0.9983], ["Ga", 0.8307, 0.6644, 0.999], ["Ga", 0.8311, 0.1636, 0.0003], ["N", 0.1662, 0.6671, 0.0134], ["N", 0.3307, 0.0013, 0.0133], ["N", 0.1686, 0.1671, 0.0138], ["N", 0.3333, 0.4998, 0.0139], ["N", 0.4991, 0.8314, 0.014], ["N", 0.4994, 0.3347, 0.0124], ["N", 0.6659, 0.6673, 0.0129], ["N", 0.8333, 0.9976, 0.0136], ["N", 0.6671, 0.168, 0.0143], ["N", 0.831, 0.497, 0.0124], ["N", 0.9991, 0.8322, 0.0121], ["N", 0.9992, 0.3322, 0.0128], ["Ga", 0.1663, 0.6668, 0.0539], ["Ga", 0.3324, 0.0003, 0.0539], ["Ga", 0.1671, 0.1663, 0.054], ["Ga", 0.334, 0.4999, 0.0542], ["Ga", 0.5006, 0.833, 0.0542], ["Ga", 0.5002, 0.3336, 0.0531], ["Ga", 0.6666, 0.6671, 0.0533], ["Ga", 0.8332, 0.9995, 0.0536], ["Ga", 0.6675, 0.168, 0.054], ["Ga", 0.8324, 0.4992, 0.0531], ["Ga", 0.9995, 0.8329, 0.0531], ["Ga", 0.9994, 0.3331, 0.0536], ["N", 0.0, 0.5, 0.067], ["N", 0.1667, 0.8333, 0.067], ["N", 0.0, 0.0, 0.067], ["N", 0.1667, 0.3333, 0.067], ["N", 0.3333, 0.6667, 0.067], ["N", 0.3333, 0.1667, 0.067], ["N", 0.5, 0.5, 0.067], ["N", 0.6667, 0.8333, 0.067], ["N", 0.5, 0.0, 0.067], ["N", 0.6667, 0.3333, 0.067], ["N", 0.8333, 0.6667, 0.067], ["N", 0.8333, 0.1667, 0.067], ["Ga", 0.0, 0.5, 0.1076], ["Ga", 0.1667, 0.8333, 0.1076], ["Ga", 0.0, 0.0, 0.1076], ["Ga", 0.1667, 0.3333, 0.1076], ["Ga", 0.3333, 0.6667, 0.1076], ["Ga", 0.3333, 0.1667, 0.1076], ["Ga", 0.5, 0.5, 0.1076], ["Ga", 0.6667, 0.8333, 0.1076], ["Ga", 0.5, 0.0, 0.1076], ["Ga", 0.6667, 0.3333, 0.1076], ["Ga", 0.8333, 0.6667, 0.1076], ["Ga", 0.8333, 0.1667, 0.1076], ["N", 0.1667, 0.6667, 0.1208], ["N", 0.3333, 1.0, 0.1208], ["N", 0.1667, 0.1667, 0.1208], ["N", 0.3333, 0.5, 0.1208], ["N", 0.5, 0.8333, 0.1208], ["N", 0.5, 0.3333, 0.1208], ["N", 0.6667, 0.6667, 0.1208], ["N", 0.8333, 1.0, 0.1208], ["N", 0.6667, 0.1667, 0.1208], ["N", 0.8333, 0.5, 0.1208], ["N", 0.0, 0.8333, 0.1208], ["N", 1.0, 0.3333, 0.1208], ["Ga", 0.1667, 0.6667, 0.1614], ["Ga", 0.3333, 1.0, 0.1614], ["Ga", 0.1667, 0.1667, 0.1614], ["Ga", 0.3333, 0.5, 0.1614], ["Ga", 0.5, 0.8333, 0.1614], ["Ga", 0.5, 0.3333, 0.1614], ["Ga", 0.6667, 0.6667, 0.1614], ["Ga", 0.8333, 1.0, 0.1614], ["Ga", 0.6667, 0.1667, 0.1614], ["Ga", 0.8333, 0.5, 0.1614], ["Ga", 0.0, 0.8333, 0.1614], ["Ga", 1.0, 0.3333, 0.1614], ["N", 0.0, 0.5, 0.1746], ["N", 0.1667, 0.8333, 0.1746], ["N", 0.0, 0.0, 0.1746], ["N", 0.1667, 0.3333, 0.1746], ["N", 0.3333, 0.6667, 0.1746], ["N", 0.3333, 0.1667, 0.1746], ["N", 0.5, 0.5, 0.1746], ["N", 0.6667, 0.8333, 0.1746], ["N", 0.5, 0.0, 0.1746], ["N", 0.6667, 0.3333, 0.1746], ["N", 0.8333, 0.6667, 0.1746], ["N", 0.8333, 0.1667, 0.1746], ["Ga", 0.0, 0.5, 0.2152], ["Ga", 0.1667, 0.8333, 0.2152], ["Ga", 0.0, 0.0, 0.2152], ["Ga", 0.1667, 0.3333, 0.2152], ["Ga", 0.3333, 0.6667, 0.2152], ["Ga", 0.3333, 0.1667, 0.2152], ["Ga", 0.5, 0.5, 0.2152], ["Ga", 0.6667, 0.8333, 0.2152], ["Ga", 0.5, 0.0, 0.2152], ["Ga", 0.6667, 0.3333, 0.2152], ["Ga", 0.8333, 0.6667, 0.2152], ["Ga", 0.8333, 0.1667, 0.2152], ["N", 0.1667, 0.6667, 0.2284], ["N", 0.3333, 1.0, 0.2284], ["N", 0.1667, 0.1667, 0.2284], ["N", 0.3333, 0.5, 0.2284], ["N", 0.5, 0.8333, 0.2284], ["N", 0.5, 0.3333, 0.2284], ["N", 0.6667, 0.6667, 0.2284], ["N", 0.8333, 1.0, 0.2284], ["N", 0.6667, 0.1667, 0.2284], ["N", 0.8333, 0.5, 0.2284], ["N", 0.0, 0.8333, 0.2284], ["N", 1.0, 0.3333, 0.2284], ["H", 0.3333, 1.0, 0.2496], ["H", 0.1667, 0.1667, 0.2496], ["H", 0.3333, 0.5, 0.2496], ["H", 0.5, 0.8333, 0.2496], ["H", 0.6667, 0.6667, 0.2496], ["H", 0.6667, 0.1667, 0.2496], ["H", 0.8333, 0.5, 0.2496], ["H", 0.0, 0.8333, 0.2496], ["H", 1.0, 0.3333, 0.2496], ["Ge", 0.225, 0.1175, 0.8212], ["O", 0.2549, 0.7374, 0.7164], ["O", 0.0069, 0.0001, 0.6194], ["Ge", 0.1684, 0.1657, 0.9472], ["O", 0.3045, 0.276, 0.804], ["O", 0.8021, 0.2317, 0.7521], ["O", 0.0482, 0.5902, 0.7569], ["O", 0.9874, 0.6328, 0.6651], ["O", 0.9983, 0.6358, 0.8282], ["Zr", 0.8957, 0.6037, 0.7824], ["O", 0.5031, 0.9967, 0.9652], ["O", 0.9728, 0.5109, 0.7085], ["Zr", 0.2429, 0.4041, 0.7896], ["Ge", 0.476, 0.0793, 0.8173], ["Zr", 0.0124, 0.9383, 0.6966], ["Ge", 0.3725, 0.1379, 0.6893], ["O", 0.0171, 0.5123, 0.9617], ["O", 0.6368, 0.3091, 0.6175], ["O", 0.8242, 0.7074, 0.8617], ["Ge", 0.3997, 0.6575, 0.8384], ["Ge", 0.7589, 0.2442, 0.7852], ["O", 0.8109, 0.1449, 0.963], ["Zr", 0.1436, 0.1908, 0.6445], ["O", 0.7363, 0.5501, 0.8109], ["O", 0.2964, 0.4856, 0.9124], ["O", 0.428, 0.3506, 0.8846], ["O", 0.0485, 0.0542, 0.8146], ["O", 0.7906, 0.418, 0.8579], ["O", 0.5342, 0.0436, 0.6215], ["O", 0.183, 0.8186, 0.9612], ["O", 0.9958, 0.0678, 0.7246], ["O", 0.7135, 0.0741, 0.8619], ["O", 0.4963, 0.8056, 0.7439], ["Ge", 0.8628, 0.1463, 0.8836], ["O", 0.6818, 0.6807, 0.911], ["O", 0.3027, 0.3964, 0.6654], ["O", 0.7757, 0.9, 0.8259], ["O", 0.0156, 0.2493, 0.8628], ["O", 0.8648, 0.698, 0.6181], ["Ge", 0.6943, 0.1797, 0.6364], ["O", 0.9087, 0.2734, 0.6992], ["O", 0.1913, 0.7064, 0.9147], ["O", 0.7214, 0.9888, 0.7125], ["O", 0.6508, 0.8455, 0.9613], ["O", 0.5361, 0.9559, 0.8162], ["O", 0.3985, 0.6767, 0.6797], ["O", 0.8207, 0.9823, 0.7733], ["Ge", 0.1398, 0.6873, 0.8532], ["O", 0.16, 0.188, 0.9124], ["Zr", 0.2454, 0.3433, 0.8814], ["Ge", 0.7044, 0.0115, 0.8287], ["O", 0.1803, 0.415, 0.7167], ["Ge", 0.8982, 0.9251, 0.7985], ["O", 0.1408, 0.3058, 0.6168], ["O", 0.5918, 0.2633, 0.9004], ["O", 0.9667, 0.097, 0.67], ["O", 0.9808, 0.5171, 0.616], ["O", 0.8199, 0.1738, 0.8124], ["Zr", 0.3558, 0.423, 0.7089], ["O", 0.6242, 0.2922, 0.9615], ["O", 0.3229, 0.1925, 0.6199], ["O", 0.5194, 0.4792, 0.6206], ["Zr", 0.0039, 0.368, 0.7354], ["Zr", 0.4442, 0.8435, 0.7047], ["O", 0.4834, 0.5131, 0.9614], ["O", 0.8483, 0.9913, 0.8953], ["Ge", 0.0823, 0.6763, 0.724], ["O", 0.0716, 0.5226, 0.8675], ["O", 0.1064, 0.4622, 0.6617], ["O", 0.0239, 0.0306, 0.9625], ["Ge", 0.8548, 0.846, 0.6329], ["Zr", 0.1599, 0.8676, 0.909], ["Ge", 0.6617, 0.9997, 0.9501], ["Ge", 0.7703, 0.3745, 0.8943], ["O", 0.3664, 0.5045, 0.7553], ["O", 0.9376, 0.8029, 0.7864], ["O", 0.9697, 0.8124, 0.9187], ["O", 0.8352, 0.1943, 0.6175], ["O", 0.0591, 0.8169, 0.7188], ["O", 0.196, 0.3322, 0.9627], ["O", 0.5617, 0.5596, 0.7138], ["Ge", 0.4816, 0.6769, 0.7663], ["O", 0.8617, 0.2863, 0.9012], ["O", 0.7967, 0.6362, 0.9625], ["O", 0.8126, 0.8091, 0.7246], ["O", 0.2482, 0.1478, 0.8573], ["O", 0.0792, 0.3087, 0.7677], ["O", 0.5838, 0.196, 0.7917], ["Ge", 0.8118, 0.6607, 0.9277], ["O", 0.6143, 0.045, 0.9194], ["O", 0.8701, 0.4116, 0.7989], ["O", 0.3528, 0.2431, 0.7143], ["O", 0.3281, 0.6261, 0.6223], ["Ge", 0.6943, 0.6402, 0.7372], ["O", 0.2982, 0.0141, 0.8102], ["Ge", 0.8208, 0.5776, 0.8417], ["O", 0.4931, 0.2673, 0.6664], ["Ge", 0.0101, 0.6718, 0.6304], ["O", 0.3054, 0.6317, 0.962], ["O", 0.3192, 0.1557, 0.9595], ["O", 0.7873, 0.3369, 0.6594], ["Ge", 0.162, 0.6573, 0.949], ["O", 0.5539, 0.7558, 0.8571], ["O", 0.8781, 0.8242, 0.6673], ["Ge", 0.2862, 0.5494, 0.6546], ["Zr", 0.9719, 0.3844, 0.8362], ["O", 0.7823, 0.5567, 0.7484], ["O", 0.1979, 0.0623, 0.675], ["O", 0.1335, 0.4603, 0.8149], ["Ge", 0.827, 0.9673, 0.7375], ["O", 0.1433, 0.8279, 0.8696], ["O", 0.1569, 0.8221, 0.6193], ["O", 0.6786, 0.0606, 0.6645], ["O", 0.8376, 0.5297, 0.9121], ["Ge", 0.4944, 0.3198, 0.6323], ["Ge", 0.9513, 0.4551, 0.6721], ["Ge", 0.3352, 0.4963, 0.9468], ["O", 0.4124, 0.6371, 0.8013], ["Ge", 0.4168, 0.1918, 0.8765], ["O", 0.3067, 0.7477, 0.8403], ["Ge", 0.8244, 0.1097, 0.6847], ["Zr", 0.5086, 0.1447, 0.9366], ["O", 0.3231, 0.4885, 0.851], ["Zr", 0.7264, 0.7986, 0.8782], ["O", 0.3424, 0.0642, 0.9045], ["O", 0.7053, 0.8347, 0.6201], ["O", 0.6443, 0.6887, 0.7685], ["O", 0.5061, 0.1599, 0.8498], ["O", 0.4208, 0.0153, 0.6981]]}, "definitions": "The barrier for holes is the channel's valence edge less the insulator's, and that for electrons is the insulator's conduction edge less the channel's. By our own rule, the glass's valence edge passes over one filled level for every 20 anions, which in oxides usually puts it 0.2 to 0.7 eV under the highest, and with nitrogen can put it further. Its conduction edge passes over up to as many empty levels that are spread over fewer than ten atoms.", "run_times": ["r²SCAN and HSE06 on the channel's crystal (4 atoms): 11 s on 16 vCPUs (Intel Xeon).", "melt, quench and vibrations of the glass with PET-MAD, 6 runs (111 atoms): 2,036 to 2,471 s each on 4 vCPUs (AMD EPYC).", "r²SCAN relaxation of the glass in the DFT code, 6 runs (111 atoms): 193 to 718 s each on 16 vCPUs (AMD EPYC, Intel Xeon).", "levels of the glass in the DFT code, once with HSE06 and twice with dielectric-dependent PBE0, 6 runs (111 atoms): 294 to 1,999 s each on 16 vCPUs (AMD EPYC, Intel Xeon).", "melt and quench of the insulator on the channel with PET-MAD, 10 runs (297 atoms): 1,372 to 2,050 s each on 16 vCPUs (AMD EPYC).", "r²SCAN relaxation of the stack in the DFT code, 10 runs (387 atoms): 404 to 2,737 s each on 16 vCPUs (AMD EPYC, Intel Xeon)."]}